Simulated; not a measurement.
{"formula": "Ti2NbGa2", "space_group": "P4/mbm", "property": "magnetic ground state among collinear orders", "method": {"name": "r²SCAN", "program": "dft", "known_error": "On metals with no moment on V to Ni or in an f shell in our tests, it told rightly whether a magnet has a net moment or is an antiferromagnet in 4 of 7, gave moments to 7 of 18 that have no magnetic order, and made weak magnets' moments several times too large. Its competing phases and elements may have used any of our builds. Put on one zero, their energies agreed within 0.13 meV per atom in nine of ten, but about one magnetic run in fifty ended in another state."}, "notes": ["The moments are spins alone, and a site's is that within a sphere whose radius is about 0.4 of its atom's shortest bond."], "caution": "Some of these results are doubtful; see the notes after them.", "values": {"magnetic_order": "antiferromagnetic", "kind_of_order_is_decided_in_this_method": false, "net_moment_μB_per_formula_unit": 0.0, "site_moments_μB": {"Nb": [0.2, -0.2]}}, "structure": {"cell": {"a": 6.999, "c": 3.337}, "sites": [["Ti", "4g", 0.1766, 0.6766, 0], ["Nb", "2b", 0, 0, 0.5], ["Ga", "4h", 0.3748, 0.8748, 0.5]], "relaxed_in": "r²SCAN", "starting_structure": "a calculated one from the Alexandria database"}, "ground_state": {"method": "r²SCAN", "program": "dft", "energy_above_hull_meV_per_atom": 60}, "notes_on_the_results": {"notes": ["The magnetic order is undecided, since the lowest states are too close to rank with confidence. The values are for one of them. Spins are opposed in all of the Nb–Nb pairs at 3.34 Å. The spins form alternating (001) layers, 3.3 Å apart. DFT often gives a metal weak moments that the real one lacks, so this one's may not be real.", "This is the lowest state found from eight collinear starts. With the full k-points, and relaxed only where that promised a gain, this state lies 1.0 meV per Nb below the state without moments. Relaxing this order promised next to no gain, so its structure is the one to which the parallel start relaxed."]}}